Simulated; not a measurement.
{"material": "amorphous SiO₂/largely crystalline HfO₂ with an oxide layer of Te, at 10.9×10¹⁴ cations/cm²", "family": "thinner and thicker dipole layers between amorphous silica and largely crystalline hafnia", "design": {"dopant": "Te", "codopant": null, "share": 50, "cations": 12}, "added_cations_1e14_per_cm2": {"Te": 10.88}, "method": "Learned potentials made this structure. NEP89 quenched the two films, and PET-MAD relaxed them, and then, with every mass set to 25 u, melted the middle of the stack at 5000 K, held it at 3200 K for 4.5 ps, cooled it to 1400 K in 9 ps and then to 100 K, and relaxed it. r²SCAN at 500 eV (PAW, Γ point, dipole correction) then relaxed it for up to 12 steps, towards 0.12 eV/Å. Atoms tagged 0 stayed where the potentials put them, and those tagged 2 moved as one body. The undoped stacks' and crystalline oxides' values were calculated beforehand in the DFT code, with the same PAW files. A threshold shift is the vacuum step of a blank, which is the same stack with a layer of HfO₂, less this stack's. The blank's layer has as many cations as this one. What HSE06 adds to the blank is taken from a blank with eight. No cell was tested for whether bonds still join the silica to the hafnia.", "check_against_measurements": "At this dose the method failed its check. With La, Al and Y, mean shifts from the blank were 0.37 V off, where predicting no shift gives 0.29, though the three came out in the measured order. From the stack with no layer, which wasn't the check's zero, they were 0.20 V off. The measured values were interpolated or scaled from other doses, and the other elements and quantities are unchecked at this one. No measured shift was compared for Te.", "limits": "There is no silicon channel, gate metal or fixed charge, and the layer was put at the interface by hand. The potentials have no explicit long-range electrostatics. PET-MAD's energies favour large dipoles more than r²SCAN's do, so it probably exaggerates differences between layers. The slab's free faces can set its gap. The melt's height is fixed by an assumed volume for each oxide, which the added thickness mostly repeats.", "note": "This is one small glass. Its step scatters from glass to glass by 0.6 to 1.2 V, depending on the layer, so only the mean of many is a prediction. A state's shares are as the DFT code divides it among the atoms, and another division would give other shares.", "zero_of_the_shifts": "The blank only adds HfO₂ to HfO₂, which should shift nothing, yet its vacuum step lies 0.41 ± 0.05 V from that of the stack with no layer, for an unknown cause. So the zero of these shifts is unsure by about that much, and those from the blank were mostly more negative than the measured ones.", "threshold_shift_of_all_cells_V": {"mean": -0.941, "standard_error": 0.08, "cells": 128, "mean_from_the_stack_with_no_layer": -0.531}, "r2SCAN": {"vacuum_step_hafnia_less_silica_eV": -0.251, "slab_gap_eV": 3.241, "highest_filled_state_shares": {"O": 0.93, "Si": 0.0, "Hf": 0.06, "Te": 0.01}, "lowest_empty_state_shares": {"O": 0.45, "Si": 0.0, "Hf": 0.02, "Te": 0.53}, "threshold_shift_V": -1.088, "largest_force_left_eV_per_angstrom": 0.12, "dopants": {"Te": {"effective_coordination_number": 3.24, "oxygen_bond_angstrom": 1.913, "share_of_its_oxygens_on_Si": 0.15, "share_of_its_oxygens_on_Hf": 0.55}}, "Si_O_Si_bridges": 45, "oxygens_on_one_Si": 6, "O_O_bonds": 0}, "structure_from_the_learned_potentials": {"cell_angstrom": [10.5, 10.5, 32.0], "elements": "O O O O O O O O O O Si O O Si O Si O Si Si Si O O Si O Si Si O O O O O O O O O Si Si Si Si O O O O Si Si Si Si O O O O O O Si O Si Si Si O Si Si O O O Si O O O O O O O Hf O O Hf O O O Hf Hf O Hf O Hf Hf Hf Hf O Hf O O Hf O O O Hf Hf Hf O O O O O O O O O O O O Hf Hf O Hf Hf O O O Hf O O Hf O O O O O Hf O O O O O O Hf O O Hf O O O O Hf Te O Te Te O Te O O O O Te O O O O O O Te Te O O O O O O O Te O Te Te O O O Te O Te", "tags": "000000101001100110010111001110000001011111110011010100101011101010111111111211222211112211212122112222211112221211221211111121212122122122112222111111111111111111111111111111111111", "positions_angstrom": [[5.554, 1.892, 6.315], [6.562, 4.452, 5.807], [10.26, 9.547, 7.753], [0.335, 1.472, 8.871], [4.855, 10.169, 7.68], [3.696, 0.195, 5.339], [5.752, 5.85, 12.761], [0.95, 10.071, 5.426], [1.997, 9.252, 12.599], [6.982, 8.707, 7.781], [5.445, 3.518, 6.61], [4.716, 9.807, 12.957], [3.662, 3.462, 10.91], [2.313, 3.588, 6.243], [0.058, 5.784, 8.018], [3.503, 7.393, 9.69], [3.828, 7.516, 13.274], [0.138, 5.9, 6.404], [1.889, 1.726, 8.475], [4.283, 5.969, 13.4], [4.656, 7.613, 8.585], [1.982, 7.292, 9.114], [3.562, 8.857, 12.385], [8.022, 3.654, 9.577], [2.177, 0.62, 5.799], [10.296, 10.442, 9.081], [7.107, 3.772, 11.993], [10.46, 4.183, 20.623], [0.323, 5.6, 12.688], [8.821, 9.131, 5.722], [3.919, 3.954, 6.152], [5.776, 3.847, 8.199], [0.394, 7.495, 6.054], [2.238, 0.575, 7.408], [6.264, 9.827, 5.539], [7.364, 0.008, 10.378], [7.304, 8.705, 6.167], [2.64, 2.271, 11.336], [0.816, 6.166, 9.384], [10.143, 8.119, 12.437], [8.675, 0.042, 9.426], [6.533, 5.654, 10.259], [3.646, 8.56, 10.79], [2.988, 4.909, 11.035], [7.601, 5.665, 6.25], [6.919, 4.729, 9.004], [8.838, 0.789, 12.64], [2.755, 6.486, 17.1], [7.612, 5.646, 7.872], [3.926, 5.988, 10.325], [9.173, 5.46, 5.803], [10.327, 0.172, 12.828], [2.057, 3.175, 7.791], [10.387, 9.056, 6.21], [0.487, 9.736, 10.398], [5.102, 0.3, 6.196], [6.929, 5.381, 11.807], [5.566, 8.991, 8.545], [1.573, 4.989, 10.223], [0.509, 9.443, 12.011], [7.733, 2.748, 10.883], [7.103, 7.134, 5.712], [3.065, 5.222, 12.625], [1.957, 2.213, 5.377], [9.808, 6.629, 11.915], [1.336, 4.87, 5.893], [6.133, 9.535, 9.973], [8.278, 6.193, 12.202], [1.306, 2.943, 12.011], [10.103, 6.656, 10.332], [2.57, 1.48, 9.918], [7.896, 10.176, 11.888], [6.576, 0.688, 22.554], [8.839, 9.404, 19.652], [6.934, 10.324, 15.939], [1.336, 7.16, 25.128], [4.983, 6.952, 22.941], [8.219, 4.418, 22.463], [8.336, 5.795, 26.604], [10.086, 4.495, 26.233], [4.838, 1.911, 25.131], [4.838, 5.792, 26.601], [9.985, 5.272, 22.498], [8.361, 1.711, 23.041], [1.386, 2.796, 21.106], [8.443, 8.204, 21.43], [6.584, 9.744, 26.23], [6.589, 4.499, 26.231], [9.804, 6.686, 20.84], [4.782, 3.851, 15.944], [6.585, 8.272, 24.838], [1.221, 4.085, 22.813], [1.335, 1.91, 25.133], [1.21, 6.746, 22.895], [1.335, 8.6, 26.654], [8.334, 0.542, 26.608], [4.688, 8.107, 21.253], [9.878, 0.419, 22.593], [10.084, 9.746, 26.231], [3.087, 3.021, 24.847], [10.086, 3.022, 24.845], [8.333, 8.601, 26.651], [4.84, 3.352, 26.658], [1.337, 1.374, 22.853], [3.154, 6.519, 21.139], [5.125, 9.723, 22.53], [0.37, 7.858, 15.838], [4.833, 0.542, 26.603], [10.086, 8.271, 24.841], [3.086, 8.273, 24.841], [2.949, 3.913, 20.913], [8.336, 7.16, 25.126], [3.085, 5.071, 22.582], [2.78, 9.015, 21.846], [4.835, 7.16, 25.127], [3.087, 4.495, 26.233], [1.439, 2.261, 18.864], [1.337, 5.791, 26.602], [8.091, 9.79, 22.567], [6.472, 5.407, 22.559], [8.326, 6.921, 22.995], [4.415, 5.585, 14.959], [1.303, 7.84, 21.186], [1.205, 9.412, 19.556], [8.337, 3.352, 26.658], [10.416, 9.089, 21.957], [10.083, 5.743, 24.646], [2.857, 1.202, 20.742], [8.336, 1.909, 25.133], [4.814, 1.671, 23.017], [1.336, 3.349, 26.661], [3.079, 0.494, 24.647], [4.972, 1.526, 18.649], [3.086, 5.744, 24.647], [10.082, 0.493, 24.648], [3.349, 0.33, 22.547], [4.836, 8.6, 26.654], [6.583, 0.494, 24.647], [10.022, 5.476, 19.117], [6.623, 8.005, 20.796], [1.333, 0.541, 26.605], [6.588, 5.744, 24.644], [6.589, 3.022, 24.844], [3.085, 9.747, 26.232], [6.469, 0.213, 18.991], [6.462, 2.677, 15.741], [2.137, 7.134, 15.483], [4.919, 9.383, 15.701], [4.89, 4.324, 22.889], [6.517, 3.969, 19.255], [8.25, 4.564, 18.867], [9.24, 6.792, 17.72], [10.252, 1.167, 20.686], [2.91, 8.859, 15.608], [3.178, 6.036, 19.075], [8.167, 1.346, 13.964], [3.281, 1.271, 12.41], [6.838, 1.106, 20.609], [0.667, 4.595, 17.675], [7.614, 1.515, 18.065], [6.733, 1.528, 10.481], [9.124, 6.918, 15.869], [4.908, 1.349, 13.427], [4.301, 2.997, 14.188], [1.353, 6.635, 19.398], [6.076, 5.335, 20.492], [4.32, 0.642, 15.163], [5.65, 4.626, 17.68], [4.135, 7.617, 19.195], [9.489, 5.238, 15.219], [0.245, 3.828, 13.471], [9.02, 2.053, 11.583], [3.383, 0.439, 19.0], [10.253, 0.018, 19.133], [4.681, 9.7, 17.483], [4.607, 9.957, 20.062], [3.162, 3.36, 16.998], [1.323, 2.961, 17.089], [1.518, 3.948, 14.766], [7.866, 1.463, 16.017]]}, "structure_after_r2SCAN": {"cell_angstrom": [10.5, 10.5, 32.0], "elements": "O O O O O O O O O O Si O O Si O Si O Si Si Si O O Si O Si Si O O O O O O O O O Si Si Si Si O O O O Si Si Si Si O O O O O O Si O Si Si Si O Si Si O O O Si O O O O O O O Hf O O Hf O O O Hf Hf O Hf O Hf Hf Hf Hf O Hf O O Hf O O O Hf Hf Hf O O O O O O O O O O O O Hf Hf O Hf Hf O O O Hf O O Hf O O O O O Hf O O O O O O Hf O O Hf O O O O Hf Te O Te Te O Te O O O O Te O O O O O O Te Te O O O O O O O Te O Te Te O O O Te O Te", "tags": "000000101001100110010111001110000001011111110011010100101011101010111111111211222211112211212122112222211112221211221211111121212122122122112222111111111111111111111111111111111111", "positions_angstrom": [[5.554, 1.892, 6.315], [6.562, 4.452, 5.807], [10.26, 9.547, 7.753], [0.335, 1.472, 8.871], [4.855, 10.169, 7.68], [3.696, 0.195, 5.339], [5.68, 5.878, 12.764], [0.95, 10.071, 5.426], [1.949, 9.238, 12.593], [6.982, 8.707, 7.781], [5.445, 3.518, 6.61], [4.666, 9.769, 12.966], [3.668, 3.441, 10.935], [2.313, 3.588, 6.243], [0.058, 5.784, 8.018], [3.504, 7.364, 9.69], [3.73, 7.5, 13.347], [0.138, 5.9, 6.404], [1.889, 1.726, 8.475], [4.213, 5.958, 13.433], [4.656, 7.613, 8.585], [1.98, 7.274, 9.112], [3.508, 8.818, 12.411], [8.012, 3.661, 9.605], [2.177, 0.62, 5.799], [10.296, 10.442, 9.081], [7.034, 3.787, 11.997], [10.117, 3.907, 20.645], [0.26, 5.551, 12.646], [8.821, 9.131, 5.722], [3.919, 3.954, 6.152], [5.776, 3.847, 8.199], [0.394, 7.495, 6.054], [2.238, 0.575, 7.408], [6.264, 9.827, 5.539], [7.355, 0.02, 10.385], [7.304, 8.705, 6.167], [2.641, 2.249, 11.332], [0.811, 6.153, 9.39], [10.109, 8.1, 12.432], [8.673, 0.051, 9.436], [6.499, 5.654, 10.247], [3.632, 8.496, 10.823], [2.979, 4.886, 11.025], [7.601, 5.665, 6.25], [6.919, 4.729, 9.004], [8.781, 0.781, 12.69], [2.453, 6.307, 17.091], [7.612, 5.646, 7.872], [3.92, 5.942, 10.287], [9.173, 5.46, 5.803], [10.278, 0.16, 12.82], [2.057, 3.175, 7.791], [10.387, 9.056, 6.21], [0.475, 9.723, 10.393], [5.102, 0.3, 6.196], [6.861, 5.398, 11.811], [5.566, 8.991, 8.545], [1.568, 4.959, 10.202], [0.462, 9.432, 12.009], [7.686, 2.758, 10.91], [7.103, 7.134, 5.712], [3.018, 5.226, 12.606], [1.957, 2.213, 5.377], [9.762, 6.613, 11.909], [1.336, 4.87, 5.893], [6.131, 9.54, 9.965], [8.22, 6.207, 12.17], [1.292, 2.928, 11.968], [10.097, 6.645, 10.33], [2.586, 1.479, 9.902], [7.847, 10.184, 11.904], [6.23, 0.349, 22.612], [8.52, 9.161, 19.739], [6.714, 10.238, 15.801], [0.981, 6.801, 25.187], [4.626, 6.61, 22.97], [7.878, 4.081, 22.487], [7.98, 5.435, 26.663], [9.731, 4.136, 26.292], [4.483, 1.552, 25.19], [4.483, 5.432, 26.659], [9.622, 4.97, 22.536], [8.009, 1.376, 23.102], [1.031, 2.536, 21.177], [8.104, 7.905, 21.481], [6.229, 9.385, 26.289], [6.234, 4.139, 26.29], [9.479, 6.399, 20.876], [4.541, 3.768, 15.968], [6.229, 7.912, 24.897], [0.864, 3.778, 22.858], [0.98, 1.55, 25.191], [0.892, 6.427, 22.931], [0.98, 8.241, 26.712], [7.979, 0.183, 26.666], [4.373, 7.816, 21.294], [9.538, 0.11, 22.654], [9.729, 9.386, 26.29], [2.732, 2.662, 24.905], [9.731, 2.662, 24.904], [7.978, 8.242, 26.709], [4.484, 2.992, 26.716], [0.987, 1.061, 22.932], [2.835, 6.231, 21.137], [4.763, 9.402, 22.593], [0.187, 7.942, 16.061], [4.477, 0.183, 26.662], [9.731, 7.912, 24.9], [2.731, 7.913, 24.9], [2.589, 3.64, 20.954], [7.98, 6.8, 25.184], [2.746, 4.8, 22.614], [2.448, 8.72, 21.868], [4.48, 6.8, 25.185], [2.732, 4.136, 26.292], [1.209, 2.001, 18.839], [0.982, 5.431, 26.66], [7.756, 9.466, 22.639], [6.125, 5.055, 22.63], [7.966, 6.582, 23.024], [4.324, 5.513, 14.976], [0.968, 7.552, 21.233], [0.849, 9.121, 19.62], [7.982, 2.993, 26.716], [10.075, 8.782, 22.025], [9.728, 5.383, 24.704], [2.492, 0.914, 20.81], [7.981, 1.55, 25.191], [4.465, 1.333, 23.072], [0.98, 2.99, 26.719], [2.723, 0.134, 24.705], [4.606, 1.323, 18.811], [2.731, 5.385, 24.705], [9.726, 0.134, 24.706], [2.99, 0.018, 22.626], [4.48, 8.24, 26.713], [6.228, 0.134, 24.705], [9.727, 5.221, 19.139], [6.292, 7.823, 20.809], [0.978, 0.182, 26.664], [6.232, 5.384, 24.702], [6.234, 2.663, 24.902], [2.729, 9.388, 26.29], [6.108, 0.001, 19.061], [6.218, 2.58, 15.738], [1.858, 7.114, 15.543], [4.726, 9.284, 15.71], [4.53, 3.994, 22.908], [6.22, 3.778, 19.303], [7.922, 4.394, 18.864], [9.028, 6.675, 17.829], [9.95, 0.882, 20.733], [2.713, 8.784, 15.693], [2.863, 5.815, 19.089], [8.167, 1.318, 14.044], [3.24, 1.215, 12.389], [6.534, 0.841, 20.683], [0.358, 4.319, 17.704], [7.196, 1.331, 18.069], [6.71, 1.535, 10.47], [8.93, 7.04, 16.019], [4.79, 1.283, 13.51], [4.082, 2.912, 14.204], [1.044, 6.375, 19.417], [5.779, 5.125, 20.546], [4.092, 0.527, 15.158], [5.365, 4.456, 17.75], [3.793, 7.402, 19.224], [9.369, 5.489, 15.189], [0.198, 3.773, 13.395], [8.954, 2.059, 11.636], [3.049, 0.199, 19.097], [9.928, -0.267, 19.189], [4.502, 9.604, 17.484], [4.3, 9.708, 20.111], [2.926, 3.208, 17.008], [1.113, 2.741, 17.103], [1.378, 3.929, 14.745], [7.603, 1.367, 16.095]]}, "run_times": ["melt and quench of 2 cells with the learned potential PET-MAD, 64 runs (180 atoms): 2,871 to 10,060 s each on 4 vCPUs (AMD EPYC, Intel Xeon).", "r²SCAN relaxation, 128 runs (180 atoms): 181 to 1,734 s each on 16 vCPUs (AMD EPYC, Intel Xeon).", "HSE06 single point, 4 runs (180 atoms): 1,315 to 2,470 s each on 16 vCPUs (Intel Xeon)."]}